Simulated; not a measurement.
{"material": "amorphous Sb₂₇Te₃₈Se₃₅", "family": "infrared chalcogenide glasses", "design": {"base": "Se", "second": "Sb", "second_percent": 27, "third": "Te", "third_percent": 38, "fourth": null, "fourth_percent": 0}, "nominal_atomic_percent": {"Sb": 27.0, "Se": 35.0, "Te": 38.0}, "method": "A learned potential (a NEP) cooled 6 melts of about 100 atoms (starting temperature 1200 K) at 0.7 K/ps, under 0.3 GPa, and another, PET-MAD, annealed them. r²SCAN+rVV10 then relaxed each glass's atoms and volume at 0 K. The melts were cooled under a load, which was chosen to bring six trial glasses near their measured densities. So fast a quench leaves more disorder than a real glass has, and the composition may really crystallise or unmix. The cells were relaxed in r²SCAN+rVV10 at one k-point, without spin, first by VASP and then more tightly by our DFT code, which moved a cell's atoms by up to 1.31 Å. The density, the neighbours, the spectrum and HSE06's levels are our DFT code's, of the cells as it left them. The moduli, the formation energy and any dielectric constant are VASP's, of the cells as VASP had left them. A cell counts as relaxed if no force is over 0.15 eV/Å. A learned potential proposes how the ions follow a strain or a field, and directions in which it slides are pinned. That can leave one cell's modulus a fifth too high. The moduli are Voigt's averages, an upper bound. Neighbours are counted within 0.4 Å of the sum of their covalent radii but not across four-membered rings, and their means are over the atoms. The mean bond length averages each kind of bond's median. The formation energy is from the elements' crystals and molecules, whose runs had their own cutoff and k-meshes, with no correction. The electrons' responses are plain r²SCAN's. The spectrum is our DFT code's, of independent electrons on a 2×2×2 mesh, with the empty bands raised by HSE06's shift. Tauc's line is fitted where α is 100,000 to 400,000 per cm. The index is at 1550 nm, from that spectrum alone. The index leaves out the defects' absorption, below the Tauc gap or under 0.25 eV in r²SCAN. From that cut up to the foot of the range of Tauc's fit, or to 0.2 eV above the cut if that is higher, ε₂ is capped by a curve of Tauc's form, (1 − cut/E)², which is scaled to meet the spectrum there, so that ε₂ falls to zero with no step. That shape is a choice. The index's standard error holds the cut and the cap still. A nearly gapless cell's index can be a fifth from the others'. The gap between a cell's HSE06 levels is left out where its gap at Γ in r²SCAN+rVV10 is under 0.25 eV, as such a cell may have a lower state with spin. In plain r²SCAN the mean gap of the cells whose HSE06 gaps are given is 0.60 eV at Γ, but 0.44 eV on the spectrum's mesh, so a gap at Γ can overstate a cell's band gap.", "check_against_measurements": {"summary": "Against measurements on chalcogenide films and glasses, this method's mean error, and its root-mean-square error in a change, were: density 3% low and 4% (32 cases, and 1 with no value); Young's modulus 14% low and 20% (32 cases); index 7% high and 11% (18 cases); dielectric constant κ 4% high and 24% (8 cases, and 2 with no value); Tauc gap 22% low and 29% (27 cases). Over amorphous materials of all sorts, they were 1% high and 2% for 50 bond lengths, and 1% high and 13% for 53 coordination numbers. Between like materials the Tauc gap did no better than predicting no change. There were too few cases to judge dielectric constant κ. No formation energy or thermal conductivity was compared. The check didn't have the cap on the spectrum, or our DFT code's relaxation, spectra and levels, so the errors with those are untested.", "properties": {"density": {"bar": "met", "least_change_taken_as_resolved": "10%"}, "Young's modulus": {"bar": "missed, with an error in a change of 20%, against a bar of 13% and 44% for predicting no change", "least_change_taken_as_resolved": "22%"}, "refractive index": {"bar": "missed, with an error in a change of 11%, against a bar of 3.5% and 22% for predicting no change", "least_change_taken_as_resolved": "13%"}, "mean bond length": {"bar": "missed, with an error in a change of 2.7% among films, against a bar of 2% and 22% for predicting no change", "least_change_taken_as_resolved": "4%"}, "mean coordination number": {"bar": "missed, with an error in a change of 13% (15% among films), against a bar of 10% and 69% for predicting no change", "least_change_taken_as_resolved": "17%"}}, "failed": {"Tauc gap, between like materials": "an error in a change of 29%, against a bar of 9% and 24% for predicting no change"}}, "density_g_per_cm3": {"mean": 5.535, "standard_error": 0.034, "cells": 6}, "youngs_modulus_gpa": null, "refractive_index": {"mean": 4.121, "standard_error": 0.076, "cells": 6}, "tauc_gap_ev": {"mean": 0.792, "standard_error": 0.052, "cells": 6}, "mean_coordination": {"mean": 2.463, "standard_error": 0.035, "cells": 6}, "mean_bond_length_angstrom": {"mean": 2.728, "standard_error": 0.004, "cells": 6}, "formation_energy_ev_per_atom": {"mean": -0.059, "standard_error": 0.002, "cells": 6}, "reuss_lower_bound_on_youngs_modulus_gpa": null, "neighbours": {"Sb": {"Se": {"number": 2.401, "median_distance_angstrom": 2.654}, "Te": {"number": 0.883, "median_distance_angstrom": 2.892}}, "Se": {"Sb": {"number": 1.852, "median_distance_angstrom": 2.654}, "Te": {"number": 0.276, "median_distance_angstrom": 2.623}}, "Te": {"Sb": {"number": 0.627, "median_distance_angstrom": 2.892}, "Se": {"number": 0.254, "median_distance_angstrom": 2.623}, "Te": {"number": 1.289, "median_distance_angstrom": 2.811}}}, "spectrum": {"note": "Near and below the gap it includes the defect states that so fast a quench leaves. There one cell's transition can dominate, and so coarse a mesh can exaggerate it. Points that those lowest transitions dominate are left out.", "photon_energy_ev": [0.8, 1.3, 1.8, 2.3, 2.8, 3.3, 3.8], "epsilon_2": [5.051, 6.268, 12.206, 16.145, 17.395, 15.976, 13.553]}, "each_cells_hse06_gap_between_levels_at_gamma_ev": [null, 1.114, null, 1.005, null, 0.423], "hse06_shift_of_the_spectrum_ev": 0.288, "each_cells_refractive_index": [4.179, 4.098, 4.285, 3.922, 4.337, 3.88], "notes_on_the_results": {"why_null": "Values of youngs_modulus_gpa and reuss_lower_bound_on_youngs_modulus_gpa that aren't known to be sound are left out.", "remarks": ["Cell 1 gave no response to a field. As VASP had left it, its gap in r²SCAN is under 0.25 eV, which is too narrow for a finite field.", "Cell 2 gave no response to a field. As VASP had left it, its electrons didn't converge along every axis, and its response is left out.", "Cell 3 gave no response to a field. As VASP had left it, its gap in r²SCAN is under 0.25 eV, which is too narrow for a finite field.", "Cell 4 gave no response to a field. As VASP had left it, its gap in r²SCAN is under 0.25 eV, which is too narrow for a finite field.", "HSE06's highest filled and lowest empty levels at Γ may be a defect's.", "HSE06's shift is how much further apart it puts the six levels on each side of the gap, on average, than r²SCAN does.", "Tauc's line is fitted to the cells' mean r²SCAN spectrum of independent electrons, raised by HSE06's shift, where α is 100,000 to 400,000 cm⁻¹.", "The cells that have a spectrum have a mean density of 5.535 g/cm³.", "These cells' mean spectrum absorbs at the index's wavelength (α is about 50,000 cm⁻¹, before any cap), so that figure is the real part.", "The index depends on the place and the shape of its cut. With a linear ramp from 0.2 eV below the cut to 0.2 eV above it, in place of the cap, it would be 4.250."]}, "run_times": ["melt and quench on a learned NEP in LAMMPS, and an anneal on PET-MAD-S 1.6, 6 runs (97 to 103 atoms): 1,283 to 1,475 s each on 4 vCPUs (AMD EPYC).", "r²SCAN+rVV10 relaxation in our DFT code, 6 runs (97 to 103 atoms): 69 to 425 s each on 8 vCPUs (AMD EPYC).", "r²SCAN optical spectrum and HSE06 levels in our DFT code, 6 runs (97 to 103 atoms): 115 to 325 s each on 16 vCPUs (AMD EPYC, Intel Xeon)."]}